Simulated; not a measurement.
{"film": "Rh", "face": "Rh(111)", "precursor": "Rh(EtCp)(cod)", "co_reactants": ["CH3CH2I", "H2"], "abbreviations": {"EtCpH": "1-ethylcyclopentadiene, C7H10", "EtCp": "ethylcyclopentadienyl, C7H9", "cod": "1,5-cyclooctadiene, C8H12"}, "about": "A calculated cycle of thermal atomic layer deposition (ALD), in growth on one face of the film itself, so it says nothing of nucleation on another material. Its values are calculated, and use a measurement only where they say so. The precursor and the process may never have been tried, and volatility wasn't calculated. * marks an adsorbed species, (g) a gas and (s) a solid. Formulas show which atoms are joined, and no multiple bonds.", "caveat": "In rev-vdW-DF2's tests of this slab with Cl, CO and an adatom, a finer k-mesh than the energies' moved an energy of adsorption by up to 0.01 eV (0.6%), a wider cell (where the site was the same) by 0.04 eV (2.1%), and more held layers by 0.06 eV (3.0%), where the percentages are of those energies' mean size. The clean slab has no moment in rev-vdW-DF2, but r²SCAN+rVV10 has a magnetic state that is 3 meV an atom lower, which isn't used.", "series": ["Thermal ALD on Rh(111) with CH3CH2I and then H2, in which the metal's precursor changes", "Thermal ALD on Rh(111) from Rh(EtCp)(cod), in which the co-reactant changes", "Thermal ALD from Rh(EtCp)(cod) and CH3CH2I and then H2, in which the film or its face changes"], "conditions": "Rh(EtCp)(cod) at 10 Pa for 2 s, then CH3CH2I at 100 Pa for 10 s, then H2 at 100 Pa for 10 s, each followed by 5 s in vacuum.", "method": {"slab": "The slab was cut from the crystal at rev-vdW-DF2's lattice (a = 3.811 Å), and is 6.6 Å thick, with its lowest 50% of atoms held.", "dft": "Plane-wave PAW DFT in our DFT code. Each adsorbed fragment and each step was calculated alone on a slab about 11 to 14 Å wide. Learned potentials proposed poses and paths, and rev-vdW-DF2 gave the structures and the adsorbates' harmonic vibrations. r²SCAN+rVV10, optB88-vdW and RPBE are single points on those. optB88-vdW is close kin to rev-vdW-DF2, so their agreement shows little. RPBE has no dispersion, and can leave a molecule unbound on those structures, which acts as a false barrier to its landing, so its kinetics means little for bulky precursors.", "network": "The steps were listed by rule: the loss of each ligand, the scissions of small fragments, chosen transfers of H and of ligands, and the ways to volatile products. A step outside that list may be faster. A metal complex or silane that any of our cycles doses is taken only in the pose in which it lands, even where a step makes it on the face. Some have a form that is lower by 0.2 to about 2 eV, so such a step can be far too slow. A larger ligand breaks down only by the one or two routes that a rough search with the learned potential PET-MAD found easiest, and takes H in one order. That choice matters: for one Ru precursor, adding other cycles' carbon fragments cut the growth 7 to 600 times, and the precursor's own deposition thousands of times.", "rates": "Harmonic transition-state theory, on the adsorbates' own modes less a saddle's lowest, with those under 50 cm⁻¹ raised to that, and ideal gases with their full entropy. There's no tunnelling, and equivalent paths count once. Diffusion and a molecule's landing in its adsorbed state are assumed to have no barrier. An atom joins or leaves a solid, with no barrier, as a bare adatom. On a flat face a lone one usually lies well above the solid, so the last ligand may leave more easily at a real step or island. A metal atom can also do so with one of the face's O, as at a kink, and in a further run with one halogen. Either can give etching, which may or may not be real. Where DFT's layers of a compound film's own elements, or of Al or Zn, gather into islands, atoms also pass straight between those and the solids, which can speed etching as well as growth, though a step's values are a lone adatom's. Other atoms first have to leave theirs.", "simulation": "Our own mean-field rate equations, with 15 sites a nm² and nothing fitted to measurements, ran from the clean face for up to 100 cycles. Residues can go on building up for thousands, so even a growth that isn't marked as still changing may later fall, or stop. By-products never return, one with a metal, Si or B but no C or H leaves no faster than its vapour pressure in that functional allows (where it isn't also a reactant, and the calculated solids and 100 Pa of O2 can make it up; RPBE's is often many powers of ten above the others', and can give false etching), and the face keeps its structure. In a cycle, residues stay on top and block the face, and a solid that their chemical potentials favour is only noted. The precursor was also run by itself, on the steps that all its cycles on this face share, and once more with its metal's carbides, nitrides, oxides and phosphides free to grow and one atomic layer of the film within reach. Any carbon of its own can also become graphite, with no barrier, in a third such run, and in no other. In those three its own O, and its N except on a nitride, are crowded as its other fragments are. No other solid has a surface of its own, so the model can miss the growth of an oxide that ends a real window. The cycles ended sooner only where they repeated exactly, or were very slow to integrate. Any others are marked as still changing if their deposit varied by over 5% plus 0.005 atoms a nm² in the last 30, unless they swing. A swing's mean can depend on the time steps. Bare foreign adatoms that are under 1e-20 a site name no solid, unless the face also holds islands of them, or bare carbon chains.", "crowding": "A fragment's binding weakens as in DFT's layers of it, or of one with the same two or more atoms other than H, and steeply beyond the densest, which a small cell can make too sharp for a large ligand. Any other, and NH3, is raised by the layer's spreading pressure times its van der Waals footprint, and if it's volatile by at most its binding. Any attraction in DFT's layers is left out, unless single atoms gather into islands. A gas with a calculated vapour pressure counts as volatile above 1e-4 Pa, a sharp switch that can itself start or stop the growth. Only this cycle's own layers lend their curves, so another cycle on this face may crowd the same fragment differently. A molecule that may lie on top of the layer takes almost no room, so one that evaporates slowly can pile up past a layer. A metal complex's saddle is raised as its reactants are, and any other by the mean of its two sides. There are no hydrogen bonds between unlike species, so NH3 and H2O are hindered too much. In 5678 of our rev-vdW-DF2 calculations of a fragment or a saddle in a layer of another, made after this rule was chosen, the mean rise was 0.52 eV, and 0.80 eV by this rule, whose mean error was 0.50 eV (77% of the rises' mean size). 40% of those layers were of O, CO, Cl or F, and 75% on pure metals. A full layer can jam, since a step's products need their whole size in it, which can give a false lack of growth. Growth can be very sensitive to those sizes: making one residue 7% smaller cut one cycle's a hundredfold, and giving fragments that differ only in H their own sizes, in place of one, moved some onsets by over 200 K, in several functionals alike. The model also assumes that H crowds only H, that bare metal atoms crowd only each other, that a co-reactant's own O, N, halogen, Si, B, Al or Zn species crowd only each other (but for O beside a halide or oxide precursor), and that all the rest crowd each other. In DFT's layers those groups do crowd each other. The assumption stands in for a real layer's defects and for reactions on top of it, so the groups' amounts can add up to more than a real face holds. One further run has a single group. Where a layer was calculated in two cells, and its lone fragment binds more strongly in the wider one than in the narrower, that gain is left out, as is any smaller repulsion."}, "checks_against_measurements": ["This model missed our pass mark against published processes (70% of each outcome right, and temperatures within 50 K, better than guessing their median and 75% in order). So did an earlier version, whose cases guided its changes. It ran at its own doses, on flat faces, and is fitted to no case, but wasn't built blind to any. Growth counted, self-limited or not, at any temperature that the paper tried, unless one foreign solid stayed favoured. The figures are rev-vdW-DF2's. Its new cases are too few for a pass. Of 6 processes that grew the metal, it grew it in 3, but all of those are just old cases with one more dose. In 6 that grew an oxide or a nitride, it grew no metal, but nothing else either. For 7 precursors, its temperatures of decomposition were a mean 219 K from the published ones (42% of the absolute temperature; +162 K with its sign), or 120 K (23%; +40 K) if their carbon can become graphite, against 85 K for guessing their median. Many of the published ones are only upper bounds, and one is disputed. On the old cases, which are no test of the changes, it grew the metal in 19 of the 24 that did (RPBE in 4, and rev-vdW-DF2 in 2 if every adsorbate crowds every other), and wrongly in 3 of the 11 that didn't. It was off by 78 K (16%; +58 K) in 18 lowest reported temperatures of growth, against 47 K for guessing, and by 267 K (50%; +255 K) in 8 of decomposition, or 126 K (24%; +37 K) with graphite, against 86 K. Temperatures outside 50 to 650 °C count as those ends, and without graphite 9 of the 15 precursors didn't decompose below 650 °C. Most of the processes that grew the metal burn the ligands of Ru, Rh or Ir, and none confirms the model's growth from a chloride, or of a silicide or an aluminide.", "Against the tabulated enthalpies of 26 whole reactions of 12 precursors (halides, carbonyls and RuO₄), for each molecule of precursor, the mean absolute error was 1.57 eV (47% of the mean size) in rev-vdW-DF2, 1.59 (47%) in r²SCAN+rVV10, 1.94 (57%) in optB88-vdW and 1.76 (52%) in RPBE. Every one was too far uphill in every method, so the methods' spread doesn't show this error. VASP repeated three of them in all but RPBE, and was a further 0.05 to 0.36 eV uphill (2% to 13% of the error). In rev-vdW-DF2, 93 differences between them of over 0.3 eV (5.1 on average) were 15% off, and 95% had the right sign. So rev-vdW-DF2 missed our pass mark (0.5 eV and 15%). For 3 that burn two precursors' ligands, the mean absolute error was 5.53 eV (8.9% of the mean size) in rev-vdW-DF2, 4.46 (7.1%) in r²SCAN+rVV10, 5.67 (9.1%) in optB88-vdW and 4.88 (7.8%) in RPBE. So rev-vdW-DF2 missed our pass mark (the same).", "Against 15 barriers of small molecules on Ru, Rh, Ir and NiAl, derived from measurements (three are those of functionals that match molecular beams, one of them RPBE), the mean absolute error was 0.41 eV (46% of the mean size) in rev-vdW-DF2, 0.50 (55%) in r²SCAN+rVV10, 0.35 (39%) in optB88-vdW and 0.16 (18%) in RPBE. On average rev-vdW-DF2 put the 7 from the gas 0.56 eV (77%) too low, the 5 splittings on the surface 0.29 eV (31%) too low and the 3 recombinations 0.28 eV (22%) too high. In rev-vdW-DF2, 29 differences between them of over 0.2 eV (0.87 on average) were 58% off, and 86% had the right sign. So rev-vdW-DF2 missed our pass mark (0.2 eV and 25%, with differences under 50% off and 85% right in sign). RPBE met it. Trends between faces are barely tested. No measured case had a halogen, a precursor or a large ligand, or was on Mo or a silicide.", "Against 9 binding energies of H, O and small molecules on Ru, Rh and Ir, derived from measurements, the mean absolute error was 0.33 eV (29% of the mean size) in rev-vdW-DF2, 0.49 (43%) in r²SCAN+rVV10, 0.33 (29%) in optB88-vdW and 0.29 (25%) in RPBE. In rev-vdW-DF2, all of them were too strong. RPBE's error is mostly that of NH₃ and two alkanes, which it binds too weakly or not at all. In rev-vdW-DF2, 7 differences between them of over 0.2 eV (0.61 on average) were 25% off, and 100% had the right sign. So rev-vdW-DF2 missed our pass mark (0.2 eV and 25%, with differences under 50% off and 85% right in sign). Trends between faces are barely tested. No measured case had a halogen, a precursor or a large ligand, or was on Mo or a compound."], "this_network": {"fragments": 88, "steps": {"with a saddle": 102, "with no saddle on their lowest proposed path": 1, "with an estimated top": 4, "dropped, since a fragment of theirs falls apart by itself": 3}, "layers": 9}, "how_steps_are_given": "Each functional's list is the reaction energy and the barrier (electronic, in eV), and log10 of the rate constant per second at 200, 300 and 400 °C. All are for the bare face, and count from reactants that lie apart, so crowding changes them. A rate is the constant times each reactant's coverage, and a landing's is for one site at its dose's pressure. The bonds and the prefactor are rev-vdW-DF2's, and the prefactor goes with the electronic barrier at 300 °C. The lists of fastest steps rank only scissions, chosen transfers and desorption, and not additions or most other reverse steps, which may be faster.", "cycle": {"simulation": "rev-vdW-DF2's at 375 °C", "outcome": "self-limited growth", "its last cycle's balance for each Rh atom, to two figures, without traces but with side reactions, which an endless supply of gas can make huge": "Rh(EtCp)(cod)(g) + 3.1 CH3CH2I(g) + 18 H2(g) → Rh(s) + 3.4 C2H4(g) + 0.75 I2(g) + 14 CH4(g) + 1.6 HI(g) + 0.046 I(g)", "doubt": "For its gases to leave at 375 °C, the model's crowding has to weaken their binding: I2's by at least 2.3 eV. On a real face they may stay, or react in another way.", "route": "One closed route along that cycle's net flows, for one unit of Rh. Others run beside it, so its net reaction needn't be the balance. On balance this route takes up no CH3CH2I.", "net": {"reaction": "Rh(EtCp)(cod)(g) + 39/2 H2(g) → Rh(s) + 15 CH4(g)", "electronic energy, and free energy at 200, 300 and 400 °C with each gas at 1 bar, in eV": {"rev-vdW-DF2": [-15.0, -10.27, -9.85, -9.37], "r²SCAN+rVV10": [-16.86, -12.12, -11.71, -11.22], "optB88-vdW": [-14.99, -10.25, -9.84, -9.35], "RPBE": [-17.35, -12.62, -12.2, -11.72]}, "agreement": "The functionals agree on the sign at 300 °C, where they differ by up to 2.36 eV, or 22% of its mean size.", "by_other_methods": {"about": "Enthalpy at 298 K, partly from measurement. The gases and the solid's free atoms are in each method, in Gaussians, with rev-vdW-DF2's vibrations. The atoms condense by their elements' measured enthalpies of sublimation (CRC Handbook, 2000), and a compound forms from its elements in rev-vdW-DF2. It has no spin–orbit coupling, whose lowering of a heavy atom would put deposition further downhill. No rate or simulation uses it. Against the tabulated enthalpies of 12 reductions of gaseous halides and oxides by H₂, the mean absolute error was 0.46 eV (20% of the mean size) in ωB97M-V, 0.55 (23%) in ωB97M(2) and 0.35 (15%) in CCSD(T). So ωB97M-V missed our pass mark (0.5 eV and 15%). On the 26 reactions by which the slabs' methods were checked, the mean absolute error was 0.72 eV (21% of the mean size) in ωB97M-V, 0.85 (25%) in ωB97M(2) and 0.32 (9.4%) in CCSD(T). On the 3 that burn ligands, the mean absolute error was 1.68 eV (2.7% of the mean size) in ωB97M-V, 1.68 (2.7%) in ωB97M(2) and 0.32 (2.1%) in CCSD(T) (on the 1 that gave a value). No scored case had Rh or Ir.", "enthalpy_at_25_°C_eV": {"CCSD(T)": -13.24, "ωB97M-V": -14.23, "ωB97M(2)": -13.46}}}, "doses": [{"dose": "Rh(EtCp)(cod)", "sum": "Rh(EtCp)(cod)(g) → Rh(s) + CCHCHC(C)CHC* + 2 CCHCHC* + 7 H2(g)", "steps": [{"step": "Rh(EtCp)(cod)(g) → Rh(EtCp)(cod)*", "rev-vdW-DF2": [-1.56, 0.0, 3.7, 3.6, 3.6], "r²SCAN+rVV10": [-1.96, 0.0, 3.7, 3.6, 3.6], "optB88-vdW": [-1.63, 0.0, 3.7, 3.6, 3.6], "RPBE": [0.37, 0.37, -5.2, -4.4, -3.8]}, {"step": "Rh(EtCp)(cod)* → Rh(cyclo[C(CHCH3)CHCHCHCH])(cod)* + H*", "rev-vdW-DF2": [-1.87, 0.33, 10.4, 10.8, 11.1], "r²SCAN+rVV10": [-2.1, 0.25, 11.3, 11.5, 11.7], "optB88-vdW": [-1.77, 0.48, 8.8, 9.5, 10.0], "RPBE": [-0.56, 0.69, 6.6, 7.6, 8.4], "bonds_at_the_saddle": "C–H 1.43 Å", "log10_prefactor": 13.7}, {"step": "Rh(cyclo[C(CHCH3)CHCHCHCH])(cod)* → Rh(cod)* + cyclo[C(CHCH3)CHCHCHCH]*", "rev-vdW-DF2": [-0.7, 0.05, 12.8, 12.9, 12.9], "r²SCAN+rVV10": [-0.78, 0.04, 12.9, 13.0, 13.0], "optB88-vdW": [-0.7, 0.05, 12.8, 12.9, 13.0], "RPBE": [-1.11, 0.03, 13.0, 13.1, 13.1], "bonds_at_the_saddle": "Rh–C 2.34 Å", "log10_prefactor": 13.3}, {"step": "Rh(cod)* → Rh(cyclo[CH2CH2CHCHCH2CHCHCH])* + H*", "rev-vdW-DF2": [0.12, 0.98, 3.3, 4.9, 6.0], "r²SCAN+rVV10": [0.09, 0.9, 4.1, 5.5, 6.6], "optB88-vdW": [0.18, 1.06, 2.4, 4.2, 5.4], "RPBE": [0.2, 1.36, -0.8, 1.5, 3.2], "bonds_at_the_saddle": "C–H 1.18 Å", "log10_prefactor": 13.5}, {"step": "Rh(cyclo[CH2CH2CHCHCH2CHCHCH])* → Rh* + cyclo[CH2CH2CHCHCH2CHCHCH]*", "note": "Its top is the highest of several saddles.", "rev-vdW-DF2": [0.19, 1.14, 1.4, 3.3, 4.5], "r²SCAN+rVV10": [-0.02, 1.01, 2.8, 4.4, 5.5], "optB88-vdW": [0.3, 1.21, 0.6, 2.6, 4.0], "RPBE": [1.02, 1.96, -7.3, -4.0, -1.6], "bonds_at_the_saddle": "Rh–C 2.02 Å", "log10_prefactor": 13.3}, {"step": "cyclo[CH2CH2CHCHCH2CHCHCH]* → cyclo[CH2CHCHCHCH2CHCHCH]* + H*", "rev-vdW-DF2": [-0.43, 0.4, 9.9, 10.5, 10.9], "r²SCAN+rVV10": [-0.5, 0.38, 10.1, 10.6, 11.0], "optB88-vdW": [-0.34, 0.5, 8.9, 9.6, 10.2], "RPBE": [-0.25, 0.55, 8.4, 9.2, 9.8], "bonds_at_the_saddle": "C–H 1.48 Å", "log10_prefactor": 14.0}, {"step": "cyclo[CH2CHCHCHCH2CHCHCH]* → cyclo[CCHCH2CHCHCHCH2CH]* + H*", "rev-vdW-DF2": [0.06, 0.55, 8.6, 9.4, 10.0], "r²SCAN+rVV10": [0.03, 0.55, 8.5, 9.3, 9.9], "optB88-vdW": [0.13, 0.62, 7.8, 8.7, 9.4], "RPBE": [0.11, 0.61, 7.9, 8.8, 9.5], "bonds_at_the_saddle": "C–H 1.62 Å", "log10_prefactor": 14.2}, {"step": "cyclo[CCHCH2CHCHCHCH2CH]* → cyclo[CCCH2CHCHCHCH2CH]* + H*", "rev-vdW-DF2": [-0.12, 0.45, 9.4, 10.1, 10.5], "r²SCAN+rVV10": [-0.14, 0.46, 9.3, 10.0, 10.4], "optB88-vdW": [-0.06, 0.51, 8.8, 9.5, 10.1], "RPBE": [-0.08, 0.5, 8.9, 9.6, 10.1], "bonds_at_the_saddle": "C–H 1.57 Å", "log10_prefactor": 14.0}, {"step": "cyclo[CCCH2CHCHCHCH2CH]* → cyclo[CCCH2CHCHCCH2CH]* + H*", "rev-vdW-DF2": [-0.08, 0.58, 8.2, 9.0, 9.6], "r²SCAN+rVV10": [-0.11, 0.59, 8.0, 8.9, 9.5], "optB88-vdW": [0.08, 0.73, 6.6, 7.7, 8.5], "RPBE": [0.13, 0.79, 6.0, 7.2, 8.1], "bonds_at_the_saddle": "C–H 1.52 Å", "log10_prefactor": 14.1}, {"step": "cyclo[CCCH2CHCHCCH2CH]* → cyclo[CCCH2CHCHCCHCH]* + H*", "rev-vdW-DF2": [-0.29, 0.53, 9.0, 9.7, 10.3], "r²SCAN+rVV10": [-0.36, 0.49, 9.4, 10.1, 10.6], "optB88-vdW": [-0.18, 0.66, 7.6, 8.6, 9.3], "RPBE": [-0.19, 0.64, 7.9, 8.8, 9.5], "bonds_at_the_saddle": "C–H 1.49 Å", "log10_prefactor": 14.4}, {"step": "cyclo[CCCH2CHCHCCHCH]* → cyclo[CCCHCHCCHCHCH]* + H*", "rev-vdW-DF2": [-0.32, 0.69, 7.0, 8.1, 8.8], "r²SCAN+rVV10": [-0.42, 0.64, 7.4, 8.4, 9.2], "optB88-vdW": [-0.28, 0.76, 6.1, 7.4, 8.3], "RPBE": [-0.28, 0.75, 6.2, 7.5, 8.3], "bonds_at_the_saddle": "C–H 1.48 Å", "log10_prefactor": 14.1}, {"step": "cyclo[CCCHCHCCHCHCH]* → CCHCHCHCCHCHC*", "rev-vdW-DF2": [-0.56, 0.98, 3.1, 4.8, 6.1], "r²SCAN+rVV10": [-0.74, 0.96, 3.2, 4.9, 6.2], "optB88-vdW": [-0.52, 1.02, 2.5, 4.4, 5.7], "RPBE": [-0.53, 1.0, 2.8, 4.6, 5.9], "bonds_at_the_saddle": "C–C 1.95 Å", "log10_prefactor": 13.4}, {"step": "cyclo[C(CHCH3)CHCHCHCH]* → cyclo[C(CHCH2)CHCHCHCH]* + H*", "rev-vdW-DF2": [-0.15, 0.6, 7.4, 8.3, 9.0], "r²SCAN+rVV10": [-0.24, 0.57, 7.7, 8.6, 9.2], "optB88-vdW": [-0.04, 0.71, 6.2, 7.4, 8.2], "RPBE": [0.04, 0.75, 5.9, 7.1, 7.9], "bonds_at_the_saddle": "C–H 1.34 Å", "log10_prefactor": 13.6}, {"step": "cyclo[C(CHCH2)CHCHCHCH]* → cyclo[C(CHCH)CHCHCHCH]* + H*", "rev-vdW-DF2": [0.0, 0.54, 8.7, 9.5, 10.0], "r²SCAN+rVV10": [-0.07, 0.51, 9.0, 9.7, 10.2], "optB88-vdW": [0.11, 0.64, 7.6, 8.5, 9.2], "RPBE": [0.12, 0.66, 7.4, 8.4, 9.1], "bonds_at_the_saddle": "C–H 1.61 Å", "log10_prefactor": 14.2}, {"step": "cyclo[C(CHCH)CHCHCHCH]* → cyclo[C(CHC)CHCHCHCH]* + H*", "rev-vdW-DF2": [0.0, 0.55, 8.5, 9.3, 9.9], "r²SCAN+rVV10": [-0.05, 0.56, 8.4, 9.3, 9.9], "optB88-vdW": [0.05, 0.62, 7.8, 8.8, 9.4], "RPBE": [0.02, 0.59, 8.0, 9.0, 9.6], "bonds_at_the_saddle": "C–H 1.59 Å", "log10_prefactor": 14.2}, {"step": "CCHCHCHCCHCHC* → CHCHCHC* + CCHCHC*", "rev-vdW-DF2": [0.26, 1.37, -0.4, 2.1, 3.9], "r²SCAN+rVV10": [0.2, 1.45, -1.3, 1.3, 3.2], "optB88-vdW": [0.35, 1.34, -0.1, 2.3, 4.1], "RPBE": [0.24, 1.23, 1.1, 3.3, 4.9], "bonds_at_the_saddle": "C–C 1.98 Å", "log10_prefactor": 14.1}, {"step": "cyclo[C(CHC)CHCHCHCH]* → CHCHCHC(CH)CHC*", "rev-vdW-DF2": [0.55, 1.17, 0.9, 3.0, 4.5], "r²SCAN+rVV10": [0.51, 1.19, 0.7, 2.8, 4.3], "optB88-vdW": [0.66, 1.26, -0.1, 2.2, 3.8], "RPBE": [0.67, 1.26, -0.1, 2.2, 3.8], "bonds_at_the_saddle": "C–C 1.99 Å", "log10_prefactor": 13.3}, {"step": "CHCHCHC(CH)CHC* → CCHCHC(CH)CHC* + H*", "rev-vdW-DF2": [-0.14, 0.44, 9.7, 10.4, 10.8], "r²SCAN+rVV10": [-0.21, 0.41, 10.0, 10.6, 11.0], "optB88-vdW": [-0.07, 0.51, 9.0, 9.8, 10.3], "RPBE": [-0.1, 0.49, 9.2, 9.9, 10.5], "bonds_at_the_saddle": "C–H 1.59 Å", "log10_prefactor": 14.2}, {"step": "CCHCHC(CH)CHC* → CCHCHC(C)CHC* + H*", "rev-vdW-DF2": [-0.15, 0.42, 10.3, 10.9, 11.3], "r²SCAN+rVV10": [-0.17, 0.44, 10.0, 10.7, 11.1], "optB88-vdW": [-0.15, 0.42, 10.2, 10.8, 11.3], "RPBE": [-0.29, 0.3, 11.5, 11.9, 12.2], "bonds_at_the_saddle": "C–H 1.59 Å", "log10_prefactor": 14.6}, {"step": "CHCHCHC* → CCHCHC* + H*", "rev-vdW-DF2": [-0.25, 0.33, 10.8, 11.2, 11.5], "r²SCAN+rVV10": [-0.31, 0.3, 11.0, 11.4, 11.7], "optB88-vdW": [-0.21, 0.38, 10.2, 10.7, 11.1], "RPBE": [-0.23, 0.36, 10.4, 10.9, 11.3], "bonds_at_the_saddle": "C–H 1.57 Å", "log10_prefactor": 14.1}, {"step": "2 H* → H2*, with no saddle by assumption", "times": "7", "note": "Many starts of H2* fell apart as they relaxed on the learned potential PET-MAD, so the simulation lets it split and rejoin with no saddle, beside any path that has one. DFT didn't test that.", "reaction_energy_eV": {"rev-vdW-DF2": 0.57, "r²SCAN+rVV10": 0.62, "optB88-vdW": 0.53, "RPBE": 0.53}}, {"step": "H2* → H2(g)", "times": "7", "rev-vdW-DF2": [0.47, 0.47, 9.4, 10.2, 10.7], "r²SCAN+rVV10": [0.65, 0.65, 7.4, 8.6, 9.3], "optB88-vdW": [0.39, 0.39, 10.3, 10.9, 11.3], "RPBE": [0.22, 0.22, 12.0, 12.3, 12.6], "log10_prefactor": 14.3}, {"step": "Rh* → Rh(s)", "reaction_energy_eV": {"rev-vdW-DF2": -1.55, "r²SCAN+rVV10": -1.62, "optB88-vdW": -1.47, "RPBE": -1.36}}]}, {"dose": "H2", "sum": "CCHCHC(C)CHC* + 2 CCHCHC* + 53/2 H2(g) → 15 CH4(g)", "steps": [{"step": "CCHCHC(C)CHC* → CCHCHCCHC* + C*", "rev-vdW-DF2": [0.17, 1.19, 0.7, 2.9, 4.4], "r²SCAN+rVV10": [-0.02, 1.19, 0.7, 2.8, 4.4], "optB88-vdW": [0.27, 1.19, 0.7, 2.9, 4.4], "RPBE": [0.36, 1.22, 0.4, 2.6, 4.1], "bonds_at_the_saddle": "C–C 2.33 Å", "log10_prefactor": 13.3}, {"step": "CCHCHCCHC* → CHCCHCHC* + C*", "rev-vdW-DF2": [0.24, 1.34, -0.4, 2.0, 3.8], "r²SCAN+rVV10": [0.23, 1.43, -1.3, 1.3, 3.1], "optB88-vdW": [0.16, 1.23, 0.8, 3.0, 4.6], "RPBE": [0.08, 1.16, 1.5, 3.6, 5.1], "bonds_at_the_saddle": "C–C 2.15 Å", "log10_prefactor": 13.8}, {"step": "CHCCHCHC* → CCHCHC* + CH*", "rev-vdW-DF2": [-0.42, 0.83, 4.2, 5.6, 6.7], "r²SCAN+rVV10": [-0.61, 0.8, 4.5, 5.9, 6.9], "optB88-vdW": [-0.27, 0.89, 3.6, 5.1, 6.3], "RPBE": [-0.22, 0.88, 3.6, 5.2, 6.3], "bonds_at_the_saddle": "C–C 2.35 Å", "log10_prefactor": 13.0}, {"step": "H2(g) → H2*", "times": "53/2", "rev-vdW-DF2": [-0.47, 0.0, 5.8, 5.7, 5.7], "r²SCAN+rVV10": [-0.65, 0.0, 5.8, 5.7, 5.7], "optB88-vdW": [-0.39, 0.0, 5.8, 5.7, 5.7], "RPBE": [-0.22, 0.0, 5.8, 5.7, 5.7]}, {"step": "H2* → 2 H*", "times": "53/2", "rev-vdW-DF2": [-0.57, 0.02, 13.0, 13.1, 13.1], "r²SCAN+rVV10": [-0.62, 0.01, 13.0, 13.1, 13.1], "optB88-vdW": [-0.53, 0.04, 13.0, 13.1, 13.1], "RPBE": [-0.53, 0.03, 13.0, 13.1, 13.1], "bonds_at_the_saddle": "H–H 1.17 Å", "log10_prefactor": 13.3}, {"step": "CCHCHC* + H* → CHCHCHC*", "times": "3", "rev-vdW-DF2": [0.25, 0.58, 7.1, 8.2, 9.0], "r²SCAN+rVV10": [0.31, 0.62, 6.7, 7.8, 8.7], "optB88-vdW": [0.21, 0.58, 7.0, 8.1, 8.9], "RPBE": [0.23, 0.59, 7.0, 8.1, 8.9], "bonds_at_the_saddle": "C–H 1.57 Å", "log10_prefactor": 13.3}, {"step": "CHCHCHC* → CHCHC* + CH*", "times": "3", "rev-vdW-DF2": [0.0, 0.92, 3.6, 5.3, 6.4], "r²SCAN+rVV10": [-0.09, 0.96, 3.2, 4.9, 6.1], "optB88-vdW": [0.0, 0.94, 3.4, 5.1, 6.3], "RPBE": [-0.01, 0.94, 3.5, 5.1, 6.3], "bonds_at_the_saddle": "C–C 1.94 Å", "log10_prefactor": 13.4}, {"step": "CHCHC* → CHC* + CH*", "times": "3", "rev-vdW-DF2": [-0.07, 1.14, 2.0, 4.1, 5.5], "r²SCAN+rVV10": [-0.16, 1.19, 1.5, 3.6, 5.1], "optB88-vdW": [0.0, 1.17, 1.7, 3.8, 5.2], "RPBE": [-0.01, 1.18, 1.6, 3.7, 5.2], "bonds_at_the_saddle": "C–C 2.00 Å", "log10_prefactor": 14.1}, {"step": "CHC* + H* → C2H2*", "times": "3", "rev-vdW-DF2": [-0.27, 0.7, 6.0, 7.3, 8.3], "r²SCAN+rVV10": [-0.17, 0.75, 5.4, 6.8, 7.8], "optB88-vdW": [-0.4, 0.7, 6.0, 7.3, 8.3], "RPBE": [-0.39, 0.7, 6.0, 7.3, 8.2], "bonds_at_the_saddle": "C–H 1.61 Å", "log10_prefactor": 13.5}, {"step": "C2H2* → 2 CH*", "times": "3", "rev-vdW-DF2": [-0.46, 0.68, 6.0, 7.1, 8.0], "r²SCAN+rVV10": [-0.57, 0.65, 6.3, 7.4, 8.2], "optB88-vdW": [-0.4, 0.73, 5.4, 6.7, 7.6], "RPBE": [-0.4, 0.72, 5.5, 6.8, 7.7], "bonds_at_the_saddle": "C–C 2.31 Å", "log10_prefactor": 13.1}, {"step": "C* + H* → CH*", "times": "2", "rev-vdW-DF2": [-0.28, 0.74, 5.5, 6.9, 7.8], "r²SCAN+rVV10": [-0.17, 0.82, 4.7, 6.2, 7.3], "optB88-vdW": [-0.35, 0.74, 5.5, 6.9, 7.9], "RPBE": [-0.37, 0.73, 5.6, 7.0, 8.0], "bonds_at_the_saddle": "C–H 1.61 Å", "log10_prefactor": 13.4}, {"step": "CH* + H* → CH2*", "times": "15", "rev-vdW-DF2": [0.59, 0.64, 6.3, 7.5, 8.4], "r²SCAN+rVV10": [0.65, 0.69, 5.7, 7.1, 8.0], "optB88-vdW": [0.56, 0.64, 6.3, 7.6, 8.4], "RPBE": [0.55, 0.62, 6.6, 7.8, 8.6], "bonds_at_the_saddle": "C–H 1.44 Å", "log10_prefactor": 13.2}, {"step": "CH2* + H* → CH3*", "times": "15", "rev-vdW-DF2": [0.18, 0.59, 6.7, 7.9, 8.7], "r²SCAN+rVV10": [0.23, 0.64, 6.1, 7.4, 8.3], "optB88-vdW": [0.12, 0.58, 6.8, 7.9, 8.8], "RPBE": [0.14, 0.58, 6.8, 7.9, 8.8], "bonds_at_the_saddle": "C–H 1.58 Å", "log10_prefactor": 13.1}, {"step": "CH3* + H* → CH4*", "times": "15", "rev-vdW-DF2": [0.05, 0.67, 6.7, 8.0, 9.0], "r²SCAN+rVV10": [0.22, 0.79, 5.3, 6.9, 8.1], "optB88-vdW": [-0.15, 0.57, 7.7, 8.9, 9.8], "RPBE": [-0.47, 0.44, 9.0, 10.0, 10.7], "bonds_at_the_saddle": "C–H 1.55 Å", "log10_prefactor": 13.9}, {"step": "CH4* → CH4(g)", "times": "15", "rev-vdW-DF2": [0.14, 0.14, 11.2, 11.3, 11.3], "r²SCAN+rVV10": [0.21, 0.21, 10.6, 10.8, 10.9], "optB88-vdW": [0.19, 0.19, 10.8, 10.9, 11.0], "RPBE": [-0.11, 0.0, 13.0, 13.1, 13.1], "log10_prefactor": 12.6}]}]}, "competing_reactions": {"fastest_steps_of_each_reactant_and_ligand": {"Rh(EtCp)(cod)*": [{"step": "Rh(EtCp)(cod)* → Rh(cyclo[C(CHCH3)CHCHCHCH])(cod)* + H*", "values": "as above"}, {"step": "Rh(EtCp)(cod)* → Rh(cyclo[CH2CH2CHCHCH2CHCHCH])(EtCp)* + H*", "rev-vdW-DF2": [-1.77, 0.65, 7.1, 8.1, 8.8], "r²SCAN+rVV10": [-2.12, 0.65, 7.1, 8.1, 8.8], "optB88-vdW": [-1.59, 0.65, 7.0, 8.0, 8.7], "RPBE": [-0.25, 0.82, 5.3, 6.6, 7.5], "bonds_at_the_saddle": "C–H 1.57 Å", "log10_prefactor": 13.8}, {"step": "Rh(EtCp)(cod)* → Rh(cod)* + (EtCp)*", "note": "Its top isn't a converged saddle, but is held where a learned potential's was.", "rev-vdW-DF2": [-2.12, 0.65, 5.8, 6.9, 7.8], "r²SCAN+rVV10": [-2.32, 0.65, 5.7, 6.9, 7.7], "optB88-vdW": [-2.09, 0.7, 5.2, 6.5, 7.4], "RPBE": [-1.4, 0.75, 4.7, 6.0, 7.0], "log10_prefactor": 12.6}, {"step": "Rh(EtCp)(cod)* → Rh(EtCp)(cod)(g)", "rev-vdW-DF2": [1.56, 1.56, 1.2, 4.0, 6.0], "r²SCAN+rVV10": [1.96, 1.96, -3.0, 0.5, 3.0], "optB88-vdW": [1.63, 1.63, 0.5, 3.5, 5.5], "RPBE": [-0.37, 0.0, 13.0, 13.1, 13.1], "log10_prefactor": 17.8}], "CH3CH2I*": [{"step": "CH3CH2I* → C2H4* + H* + I*", "note": "In DFT further bonds parted beyond its top. No minimum was found for CH2CH2I*, whose pieces stand for it.", "rev-vdW-DF2": [-1.58, 0.19, 11.8, 12.0, 12.2], "r²SCAN+rVV10": [-1.86, 0.21, 11.7, 11.9, 12.0], "optB88-vdW": [-1.49, 0.2, 11.7, 11.9, 12.1], "RPBE": [-1.22, 0.26, 11.1, 11.4, 11.6], "bonds_at_the_saddle": "C–H 1.20 Å", "log10_prefactor": 13.7}, {"step": "CH3CH2I* → C2H5* + I*", "rev-vdW-DF2": [-1.21, 0.39, 9.6, 10.2, 10.7], "r²SCAN+rVV10": [-1.4, 0.39, 9.6, 10.2, 10.7], "optB88-vdW": [-1.21, 0.4, 9.5, 10.1, 10.6], "RPBE": [-1.01, 0.54, 8.0, 8.9, 9.5], "bonds_at_the_saddle": "C–I 2.73 Å", "log10_prefactor": 13.6}, {"step": "CH3CH2I* → CH3CH2I(g)", "rev-vdW-DF2": [1.34, 1.34, 2.5, 4.8, 6.5], "r²SCAN+rVV10": [1.57, 1.57, 0.1, 2.8, 4.7], "optB88-vdW": [1.32, 1.32, 2.7, 5.0, 6.6], "RPBE": [0.32, 0.32, 13.0, 13.1, 13.1], "log10_prefactor": 16.6}], "H2*": [{"step": "H2* → 2 H*", "values": "as above"}, {"step": "H2* → H2(g)", "values": "as above"}], "(EtCp)*": [{"step": "(EtCp)* → cyclo[C(CHCH3)CHCHCHCH]* + H*", "rev-vdW-DF2": [-0.46, 0.34, 10.3, 10.8, 11.2], "r²SCAN+rVV10": [-0.56, 0.31, 10.7, 11.1, 11.4], "optB88-vdW": [-0.39, 0.43, 9.4, 10.1, 10.5], "RPBE": [-0.27, 0.48, 8.9, 9.7, 10.2], "bonds_at_the_saddle": "C–H 1.42 Å", "log10_prefactor": 13.8}], "cod*": [{"step": "cod* → cyclo[CH2CH2CHCHCH2CHCHCH]* + H*", "rev-vdW-DF2": [-0.63, 0.23, 11.5, 11.7, 11.9], "r²SCAN+rVV10": [-0.7, 0.22, 11.5, 11.7, 11.9], "optB88-vdW": [-0.54, 0.31, 10.6, 11.0, 11.3], "RPBE": [-0.46, 0.35, 10.1, 10.6, 11.0], "bonds_at_the_saddle": "C–H 1.33 Å", "log10_prefactor": 13.7}, {"step": "cod* → cod(g)", "rev-vdW-DF2": [2.06, 2.06, -3.5, 0.4, 3.1], "r²SCAN+rVV10": [2.57, 2.57, -9.0, -4.1, -0.8], "optB88-vdW": [1.95, 1.95, -2.3, 1.3, 3.9], "RPBE": [-0.06, 0.0, 13.0, 13.1, 13.1], "log10_prefactor": 18.5}]}, "the_precursor_alone": {"about": "One dose and purge of the precursor on the clean face at 400 °C, in rev-vdW-DF2's simulation.", "gases_given_off_less_taken_up_per_nm2": {"H2(g)": 8.6, "Rh(EtCp)(cod)(g)": -1.2}, "left_on_each_nm2": {"CCHCHC(C)CHC*": 1.5, "CCHCHCHC*": 0.98, "CCHCHC*": 0.88}, "one_of_its_routes": "Rh(EtCp)(cod)(g) → Rh(s) + CCHCHC(C)CHC* + 2 CCHCHC* + 7 H2(g)", "steps": [{"step": "Rh(EtCp)(cod)(g) → Rh(EtCp)(cod)*", "values": "as above"}, {"step": "Rh(EtCp)(cod)* → Rh(cyclo[C(CHCH3)CHCHCHCH])(cod)* + H*", "values": "as above"}, {"step": "Rh(cyclo[C(CHCH3)CHCHCHCH])(cod)* → Rh(cod)* + cyclo[C(CHCH3)CHCHCHCH]*", "values": "as above"}, {"step": "Rh(cod)* → Rh(cyclo[CH2CH2CHCHCH2CHCHCH])* + H*", "values": "as above"}, {"step": "Rh(cyclo[CH2CH2CHCHCH2CHCHCH])* → Rh* + cyclo[CH2CH2CHCHCH2CHCHCH]*", "values": "as above"}, {"step": "cyclo[CH2CH2CHCHCH2CHCHCH]* → cyclo[CH2CHCHCHCH2CHCHCH]* + H*", "values": "as above"}, {"step": "cyclo[CH2CHCHCHCH2CHCHCH]* → cyclo[CCHCH2CHCHCHCH2CH]* + H*", "values": "as above"}, {"step": "cyclo[CCHCH2CHCHCHCH2CH]* → cyclo[CCCH2CHCHCHCH2CH]* + H*", "values": "as above"}, {"step": "cyclo[CCCH2CHCHCHCH2CH]* → cyclo[CCCH2CHCHCCH2CH]* + H*", "values": "as above"}, {"step": "cyclo[CCCH2CHCHCCH2CH]* → cyclo[CCCH2CHCHCCHCH]* + H*", "values": "as above"}, {"step": "cyclo[CCCH2CHCHCCHCH]* → cyclo[CCCHCHCCHCHCH]* + H*", "values": "as above"}, {"step": "cyclo[CCCHCHCCHCHCH]* → CCHCHCHCCHCHC*", "values": "as above"}, {"step": "cyclo[C(CHCH3)CHCHCHCH]* → cyclo[C(CHCH2)CHCHCHCH]* + H*", "values": "as above"}, {"step": "cyclo[C(CHCH2)CHCHCHCH]* → cyclo[C(CHCH)CHCHCHCH]* + H*", "values": "as above"}, {"step": "cyclo[C(CHCH)CHCHCHCH]* → cyclo[C(CHC)CHCHCHCH]* + H*", "values": "as above"}, {"step": "CCHCHCHCCHCHC* → CHCHCHC* + CCHCHC*", "values": "as above"}, {"step": "cyclo[C(CHC)CHCHCHCH]* → CHCHCHC(CH)CHC*", "values": "as above"}, {"step": "CHCHCHC(CH)CHC* → CCHCHC(CH)CHC* + H*", "values": "as above"}, {"step": "CCHCHC(CH)CHC* → CCHCHC(C)CHC* + H*", "values": "as above"}, {"step": "CHCHCHC* → CCHCHC* + H*", "values": "as above"}, {"step": "2 H* → H2*, with no saddle by assumption", "times": "7", "values": "as above"}, {"step": "H2* → H2(g)", "times": "7", "values": "as above"}, {"step": "Rh* → Rh(s)", "values": "as above"}]}, "by_thermodynamics": {"about": "Each reactant's most favourable overall reaction by itself or with the film, whatever its rate, among the calculated solids and this network's gases, by rev-vdW-DF2's free energy at 300 °C.", "Rh(EtCp)(cod)": {"reaction": "Rh(EtCp)(cod)(g) → Rh(s) + 39/4 C(s) + 21/4 CH4(g)", "electronic energy, and free energy at 200, 300 and 400 °C with each gas at 1 bar, in eV": {"rev-vdW-DF2": [-5.4, -8.44, -9.0, -9.54], "r²SCAN+rVV10": [-5.55, -8.59, -9.15, -9.69], "optB88-vdW": [-5.59, -8.63, -9.19, -9.73], "RPBE": [-4.87, -7.9, -8.46, -9.0]}, "agreement": "The functionals agree on the sign at 300 °C, where they differ by up to 0.73 eV, or 8% of its mean size."}, "CH3CH2I": {"reaction": "1/3 Rh(s) + CH3CH2I(g) → 1/3 RhI3(s) + 3/4 C(s) + 5/4 CH4(g)", "electronic energy, and free energy at 200, 300 and 400 °C with each gas at 1 bar, in eV": {"rev-vdW-DF2": [-1.23, -1.23, -1.22, -1.21], "r²SCAN+rVV10": [-1.34, -1.34, -1.33, -1.33], "optB88-vdW": [-1.33, -1.33, -1.32, -1.32], "RPBE": [-0.8, -0.8, -0.79, -0.78]}, "agreement": "The functionals agree on the sign at 300 °C, where they differ by up to 0.54 eV, or 46% of its mean size."}, "H2": "none"}, "decomposition_in_the_gas": {"method": "Single points in Gaussian bases in our DFT code, on PBE0-D3(BJ) structures, for the single steps that a search with the learned potential OrbMol-v2 found likeliest. Saddles have transition-state theory's rates, and bonds that break without one a ceiling, from rejoining at every collision. The rates are for 10 Pa of the vapour in 100 Pa of N2, and are forward ones alone, so less is lost where the products rejoin. Surfaces, chains and routes of several steps aren't counted, and can be far faster. Against 5 measured rates of silanes' and aluminium alkyls' eliminations at high pressure, the rates were off by a mean factor of 18.1 in ωB97M-V, 19.8 in PBE0-D3(BJ) and 86.0 in r²SCAN-D4. As free-energy barriers, in ωB97M-V, 8 differences between them of over 0.2 eV (0.68 on average) were 29% off, and 100% had the right sign. So ωB97M-V missed our pass mark (tenfold, with differences under 50% off and 85% right in sign). No transition metal's rate was checked, nor the slowing at low pressure. These rates aren't in the simulation.", "Rh(EtCp)(cod)": {"fastest_at_400_°C": "Rh(EtCp)(cod) → Rh(EtCp) + cod", "doubts": ["A cyclic diene can pass its hydrogens to the metal and on to another ligand, or lose them as H2, in several steps, which the total lacks.", "Some of these results are doubtful; see the notes after them."], "log10 of a ceiling on the calculated channels' forward rate per second at 200, 300 and 400 °C": {"ωB97M-V": [-15.5, -9.0, -4.5], "PBE0-D3(BJ)": [-16.2, -10.0, -5.5], "r²SCAN-D4": [-12.9, -7.2, -3.3], "ωB97M(2)": [-18.1, -11.7, -7.0]}, "notes_on_the_results": {"doubts": ["The fastest channel, Rh(EtCp)(cod) → Rh(EtCp) + cod, needs a change of spin, so its real rate may be lower by many powers of ten.", "ωB97M-V's energy of Rh(EtCp)(cod) → Rh(EtCp) + cod is 54 kJ/mol below CCSD(T)'s 402 (both electronic), so the main value is unsure."]}}, "CH3CH2I": {"fastest_at_400_°C": "CH3CH2I → C2H5 + I", "log10 of a ceiling on the calculated channels' forward rate per second at 200, 300 and 400 °C": {"ωB97M-V": [-9.1, -5.1, -2.4], "PBE0-D3(BJ)": [-9.4, -5.3, -2.5], "r²SCAN-D4": [-8.0, -4.2, -1.5], "ωB97M(2)": [-10.2, -6.0, -3.1], "CCSD(T)": [-10.0, -5.8, -3.0]}}, "H2": {"fastest_at_400_°C": "H2 → 2 H", "log10 of a ceiling on the calculated channels' forward rate per second at 200, 300 and 400 °C": {"ωB97M-V": [-39.8, -31.6, -25.8], "PBE0-D3(BJ)": [-38.0, -30.1, -24.5], "r²SCAN-D4": [-39.4, -31.3, -25.6], "ωB97M(2)": [-39.8, -31.6, -25.8], "CCSD(T)": [-40.2, -31.9, -26.1]}}}}, "simulated_growth": {"about": "Simulated every 25 °C. Growth is the metal's atoms a nm² in the last cycle, and counts from 0.15. It's unlimited, as in chemical vapour deposition, if it's over 30 or if a dose of the precursor by itself still deposits over a quarter as much after 200 to 1,900 s of it, on the shared steps, which lack any traps or routes that this cycle's add. That deposit may then still be changing, by tenfold or more. What one reactant deposits otherwise is named at about that share, and etching is a net loss of the metal. Such rates assume an endless supply of gas. Self-limited growth needn't be saturated, since the cycle may clear the residues that stop a reactant by itself. A window is where growth is self-limited, the metal's share of the deposit is within 9 at.% of the film's, the precursor doesn't go on depositing with its residues, and no foreign solid is named. One is named only if it's favoured at the end of every dose (in unlimited growth, of the precursor's), among the elements and the incomplete set of compounds, nearly all binary, that were calculated. The face also has to hold over one atom a nm² of each of its foreign elements, even if only in whole ligands, so a solid may be favoured within a window too. Of several, the one that gains most for each of its atoms is named, though another may be more stable. Where the cycles swing, and no solid passes that test in all of them, one that passes it in over half of them is named. All four functionals put every checked deposition from a halide, a carbonyl or RuO4 too far uphill, by about half of its enthalpy's mean size, so a lack of growth, or etching, may be false even where they agree.", "doubt": "The precursor's carbon has no sink in the model's main runs, so any that stays shuts the face, and limits the growth by assumption. A lack of deposition by the precursor alone, or a window's upper end, is therefore no sign that it's stable. In the other limit, if its carbon can also become graphite with no barrier, which may be too easy, the precursor alone first goes on depositing at 325 °C in rev-vdW-DF2. Only bare C atoms and chains become graphite, so any other fragments can jam the face, and delay that by over 100 K. At 250 °C in r²SCAN+rVV10; 250 °C in optB88-vdW the cycles don't settle, but swing, and their mean is given. Such swings need the model's uniform layer, and may not be real.", "rev-vdW-DF2": {"outcomes": {"50 to 100 °C": "no growth of Rh", "125 to 250 °C": "no growth of Rh, with solid C favoured", "275 to 300 °C": "self-limited growth", "325 to 350 °C": "self-limited growth, with solid C favoured", "375 to 650 °C": "self-limited growth"}, "°C": [100, 150, 200, 250, 300, 350, 400], "Rh in a cycle": [0, 0.0065, 0, 0.14, 0.33, 1.0, 1.2], "Rh from the precursor alone, with no sink for its carbon": [0, 0, 0, 0, 0, 0, 0], "Rh from the precursor alone, if its residues can form solids, and its carbon graphite, with no barrier": [0, 0, 0, 0.0077, 0, 1.5, 2.5], "earlier_cycles_that_did_grow_where_the_last_doesn't,_if_ten_or_more": {"250 °C": 16}, "C left in broken ligands by its first dose": [17, 21, 21, 20, 20, 19, 19], "at_250_°C_where_the_cycles_give_no_growth": {"left_on_each_nm2": {"I*": 4.8, "CCHCHCHC*": 2.7, "CCHCHC*": 0.65, "C*": 0.53}}}, "r²SCAN+rVV10": {"outcomes": {"50 to 150 °C": "no growth of Rh", "175 to 200 °C": "no growth of Rh, with solid C favoured", "225 °C": "no growth of Rh", "250 °C": "no growth of Rh, with solid C favoured", "275 °C": "no growth of Rh", "300 to 650 °C": "self-limited growth"}, "°C": [100, 150, 200, 250, 300, 350, 400], "Rh in a cycle": [0, 0.005, 0.0056, 0.058, 0.37, 1.3, 1.3], "Rh from the precursor alone, with no sink for its carbon": [0, 0, 0, 0, 0, 0, 0], "Rh from the precursor alone, if its residues can form solids, and its carbon graphite, with no barrier": [0, 0, 0, 0, 0, 1.1, 2.0], "where_the_layer_swings_from_cycle_to_cycle_so_that_the_last_ones'_mean_is_given": "250 to 275 °C", "C left in broken ligands by its first dose": [17, 22, 22, 21, 20, 20, 19], "at_275_°C_where_the_cycles_give_no_growth": {"left_on_each_nm2": {"I*": 4.9, "CCHCHCHC*": 3.6, "C*": 0.13}}}, "optB88-vdW": {"outcomes": {"50 to 75 °C": "no growth of Rh", "100 to 225 °C": "no growth of Rh, with solid C favoured", "250 °C": "self-limited growth, with solid C favoured", "275 °C": "self-limited growth", "300 to 350 °C": "self-limited growth, with solid C favoured", "375 to 650 °C": "self-limited growth"}, "°C": [100, 150, 200, 250, 300, 350, 400], "Rh in a cycle": [0, 0, 0, 0.16, 0.24, 0.82, 1.2], "Rh from the precursor alone, with no sink for its carbon": [0.017, 0, 0, 0, 0, 0, 0], "Rh from the precursor alone, if its residues can form solids, and its carbon graphite, with no barrier": [0.017, 0, 0, 0, 0, 1.3, 2.7], "where_the_layer_swings_from_cycle_to_cycle_so_that_the_last_ones'_mean_is_given": "250 °C", "C left in broken ligands by its first dose": [17, 19, 21, 20, 20, 19, 19], "at_225_°C_where_the_cycles_give_no_growth": {"left_on_each_nm2": {"I*": 5.0, "CCHCHCHC*": 1.5, "CCHCHC(C)CHC*": 1.1, "CCHCHC*": 0.57}, "most_limiting_step": "None was confirmed. Making CHCHC* → CHC* + CH* ten times faster both ways raises the growth a few cycles later from 0.011 to 0.019, the most of 41 tried that pile up no residue, but that gain fades. Over the last 20 of 200 more cycles the mean growth is 0.0074 with that haste, and 0.011 without. No other step was followed so long."}}, "RPBE": {"outcomes": {"50 to 650 °C": "no growth of Rh"}, "°C": [100, 150, 200, 250, 300, 350, 400], "Rh in a cycle": [0, 0, 0, 0, 0, 0, 0], "Rh from the precursor alone, with no sink for its carbon": [0, 0, 0, 0, 0, 0, 0], "Rh from the precursor alone, if its residues can form solids, and its carbon graphite, with no barrier": [0, 0, 0, 0, 0, 0, 0], "C left in broken ligands by its first dose": [0, 0, 0, 0, 0, 0, 0], "at_400_°C_where_the_cycles_give_no_growth": {"left_on_each_nm2": {"I*": 1.8, "C*": 0.84}, "most_limiting_step": "Rh(EtCp)(cod)* → Rh(cyclo[C(CHCH3)CHCHCHCH])(cod)* + H*, in the dose and purge of Rh(EtCp)(cod). Its barrier on the bare face is 0.69 eV. Made ten times faster both ways, it raises the growth a few cycles later from 7e-08 to 5.9e-07, the most of 63 tried that pile up no residue. Over the last 20 of 200 more cycles the mean growth is 6.2e-07 with that haste, and 7e-08 without."}}, "rev-vdW-DF2, if every adsorbate crowds every other": {"50 to 75 °C": "no growth of Rh", "100 to 300 °C": "no growth of Rh, with solid C favoured", "325 to 375 °C": "self-limited growth, with solid C favoured", "400 to 650 °C": "self-limited growth"}, "rev-vdW-DF2, if a metal atom can join or leave the film with one halogen, as at a kink": {"50 to 100 °C": "no growth of Rh", "125 to 250 °C": "no growth of Rh, with solid C favoured", "275 to 300 °C": "self-limited growth", "325 to 350 °C": "self-limited growth, with solid C favoured", "375 to 650 °C": "self-limited growth"}}, "one_simulated_cycle": {"about": "Cycle 4 of rev-vdW-DF2's simulation at 375 °C, on each nm². Only the largest amounts are given.", "doses": [{"dose": "Rh(EtCp)(cod)", "gases_given_off_less_taken_up": {"H2(g)": 8.1, "Rh(EtCp)(cod)(g)": -1.2}, "left_after_its_purge": {"I*": 4.1, "CCHCHC(C)CHC*": 1.3, "CCHCHC*": 1.2, "CCHCHCHC*": 0.97}}, {"dose": "CH3CH2I", "gases_given_off_less_taken_up": {"CH3CH2I(g)": -3.8, "C2H4(g)": 3.8, "H2(g)": 1.9, "I2(g)": 0.91, "HI(g)": 0.21, "I(g)": 0.056}, "left_after_its_purge": {"I*": 5.5, "CCHCHC(C)CHC*": 1.3, "CCHCHC*": 1.1, "CCHCHCHC*": 0.92, "RhI3*": 0.12}}, {"dose": "H2", "gases_given_off_less_taken_up": {"H2(g)": -32, "CH4(g)": 17, "HI(g)": 1.7, "C2H4(g)": 0.38}, "left_after_its_purge": {"I*": 4.1, "C*": 0.56}}]}, "simulated_window_up_to_400_°C": {"rev-vdW-DF2": "275 to 300 and 375 to 400 °C", "r²SCAN+rVV10": "300 to 400 °C", "optB88-vdW": "275 and 375 to 400 °C", "RPBE": "none", "agreement": "The functionals disagree on whether there is one.", "rev-vdW-DF2, if every adsorbate crowds every other": "400 °C", "rev-vdW-DF2, if a metal atom can join or leave the film with one halogen, as at a kink": "275 to 300 and 375 to 400 °C", "what the precursor's own deposition leaves of each window if its carbon can also become graphite with no barrier": {"rev-vdW-DF2": "275 to 300 °C", "r²SCAN+rVV10": "300 to 325 °C", "optB88-vdW": "275 °C"}, "caveat": "Within rev-vdW-DF2's window, a long dose of the precursor by itself favours solid C. It might go on decomposing on that solid, which the model can't show, so a real window may end far lower.", "solids_within_a_cycle": "At 375 °C rev-vdW-DF2 favours solid C after Rh(EtCp)(cod), by 0.82 eV an atom; and C after CH3CH2I, by 0.80 eV an atom. The model keeps such atoms on top, for another dose to remove, so a real film may be less pure, or that solid.", "self-limited growth, without the window's other conditions": {"rev-vdW-DF2": "275 to 400 °C", "r²SCAN+rVV10": "300 to 400 °C", "optB88-vdW": "250 to 400 °C", "RPBE": "none"}}}